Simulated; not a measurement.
{"material": "PtSn₂ on 3C-SiC(110)", "family": "contacts to silicon carbide", "design": {"semiconductor": "3C-SiC", "face": "(110)", "contact": "PtSn2"}, "name": "PtSn₂ on 3C-SiC(110)", "semiconductor": "3C-SiC", "semiconductor_face": "(110)", "contact": "PtSn2", "contact_structure": "relaxed from COD 1539835", "contact_space_group": "Fm-3m", "spin": "none, so any magnetic order is left out", "terminating_element": null, "segregated_element": null, "method": "Periodic cells of alternating semiconductor and contact, each with two interfaces and its own orientation of the contact, which takes the strain. The learned potential PET-MAD chose each cell's endings and arrangement. Our DFT code then relaxed all but the semiconductor's middle in r²SCAN (PAW, 480 eV). A barrier joins r²SCAN's Fermi level to the bulk's HSE06 band edges through the electrostatic potential in that middle, with spin–orbit coupling in the valence edge. It and the interface energy are means of the cell's two interfaces. The interface energy is against the bulk semiconductor and the strained contact, whose strain energy is the learned potential's, at the chemical potentials given, which are in the middle of any range that is left free, and against the pure element for any added atoms. That with no reservoir has each cell at the potentials that favour it least, of those that the two crystals allow. A relaxation has settled once its forces are under 0.12 eV/Å and the next step promises under 0.03 eV, or once they are under 0.35 eV/Å and two steps have gained under 0.03 eV.", "check_against_measurements": {"summary": "This method failed its comparison with measurements on such contacts. Against 8 published barriers of cleanly laid or reacted contacts on bare 6H-SiC, it was 0.39 eV off (root mean square), and 0.18 eV too high on average. Seven more, on oxygen-covered 3C-SiC, were 0.71 eV too low. Over all 15, the difference between two contacts was 0.51 eV off, which is worse than the 0.41 eV of predicting none, and had the right sign in only 12 of 23 pairs that differ by 0.2 eV or more. Most compounds, and interface energies, are unchecked. The calculated gaps are 0.11 to 0.14 eV under the measured ones in Hara's thesis (Kyoto University). So these values are this method's, and aren't known to be a real contact's.", "properties": {}}, "notes": ["every interface is clean and at 0 K; the search lets the outer 3 to 4 Å of each crystal mix, which for a reactive metal can take up most or all of the contact, as that may be only 11 Å thick", "the search is short and can miss the lowest arrangement, and the barriers have no image lowering or band bending", "the k-mesh is shifted to leave out the zone's centre, so states at a band's very edge aren't sampled; a negative barrier means that the Fermi level lies in the band, and its size is rough", "VASP supplied the band edges' small steps from the k-mesh to the true extrema, and the spin–orbit shift"], "electron_barrier_eV": 0.63, "hole_barrier_eV": 1.59, "hse06_band_gap_eV": 2.22, "interface_energy_J_per_m2": 1.99, "interface_energy_with_no_reservoir_J_per_m2": 2.2, "values_are": "means over the cells", "cells_without_a_result": 0, "barrier_standard_error_eV": 0.19, "barrier_standard_error_is": "from the 0.27 eV by which such a contact's cells usually scatter", "chemical_potentials_against_the_elements_eV": {"Si": -0.36, "C": -0.36, "Pt": -0.78, "Sn": -0.39}, "cells": [{"contact_face": "(110)", "contact_strains_percent": [-5.0, -5.0], "area_angstrom2": 53.6, "formula": "C48Pt14Si48Sn24", "electron_barrier_eV": 0.53, "hole_barrier_eV": 1.69, "interface_energy_J_per_m2": 1.88, "k_mesh": [4, 4, 1], "largest_force_eV_per_angstrom": 0.056, "relaxation_settled": true, "thickest_mixed_layer_angstrom": 0.0, "contact_atoms": 38, "contact_atoms_over_3.6_angstrom_from_the_semiconductors": 24, "structure_from_the_learned_potential": {"lattice_angstrom": [[6.157, 4.354, 0.0], [-6.157, 4.354, 0.0], [-1.554, -0.013, 33.967]], "species": ["Sn", "Sn", "Sn", "Sn", "Pt", "Pt", "Pt", "Pt", "Pt", "Sn", "Sn", "Sn", "Sn", "Si", "Si", "Si", "C", "C", "Si", "C", "C", "C", "C", "C", "Si", "Si", "C", "Si", "Si", "Si", "C", "Si", "C", "Si", "C", "Si", "C", "Si", "C", "Si", "C", "Si", "C", "Si", "C", "Si", "C", "Si", "C", "Si", "C", "Si", "C", "Si", "C", "Si", "C", "Si", "C", "Si", "C", "Si", "C", "Si", "C", "Si", "C", "Si", "C", "Si", "C", "Si", "C", "Si", "C", "Si", "C", "Si", "C", "Si", "C", "Si", "C", "Si", "C", "Si", "C", "Si", "C", "Si", "C", "Si", "C", "Si", "Si", "C", "Si", "Si", "C", "C", "C", "C", "C", "Si", "C", "C", "Si", "Si", "Si", "Sn", "Sn", "Sn", "Sn", "Pt", "Pt", "Pt", "Pt", "Pt", "Sn", "Sn", "Sn", "Sn", "Sn", "Sn", "Pt", "Pt", "Sn", "Sn", "Sn", "Sn", "Pt", "Pt", "Sn", "Sn"], "cartesian_positions_angstrom": [[3.156, 6.165, -13.366], [-0.052, 6.169, -13.367], [-2.997, 6.124, -13.253], [-0.05, 1.765, -13.241], [1.556, 3.969, -13.379], [-4.6, 3.963, -13.504], [-1.674, 1.756, -10.925], [-1.395, 6.113, -10.924], [1.541, 6.114, -10.839], [3.06, 3.856, -10.586], [0.019, 3.859, -10.58], [-3.164, 4.215, -10.381], [0.089, 8.571, -10.369], [-1.52, 6.568, -8.488], [-1.558, 2.214, -8.488], [1.54, 6.59, -8.463], [3.057, 3.206, -8.435], [0.021, 3.206, -8.433], [1.539, 2.151, -8.387], [-3.078, 3.273, -8.365], [-0.001, 7.626, -8.362], [1.539, 5.432, -6.968], [4.605, 5.432, -6.958], [-1.527, 5.433, -6.959], [3.069, 4.349, -6.958], [0.01, 4.349, -6.958], [-4.618, 5.42, -6.884], [-3.069, 4.365, -6.898], [-0.009, 0.011, -6.896], [1.54, 6.526, -5.398], [-0.001, 3.269, -5.398], [-1.535, 6.53, -5.397], [-3.077, 3.261, -5.375], [-1.542, 2.177, -5.397], [3.081, 3.269, -5.398], [1.54, 2.19, -5.373], [-0.0, 7.614, -5.374], [-3.079, 4.354, -3.848], [1.539, 5.442, -3.848], [0.0, 0.0, -3.848], [-1.539, 5.442, -3.848], [0.0, 4.354, -3.848], [-1.539, 1.088, -3.848], [3.079, 4.354, -3.848], [1.539, 1.088, -3.848], [-1.539, 6.531, -2.309], [-3.079, 3.265, -2.309], [1.539, 2.177, -2.309], [0.0, 7.619, -2.309], [1.539, 6.531, -2.309], [0.0, 3.265, -2.309], [-1.539, 2.177, -2.309], [3.079, 3.265, -2.309], [-6.157, 4.354, -0.77], [-1.539, 5.442, -0.77], [3.079, 4.354, -0.77], [1.539, 1.088, -0.77], [-3.079, 4.354, -0.77], [1.539, 5.442, -0.77], [0.0, 4.354, -0.77], [-1.539, 1.088, -0.77], [1.539, 2.177, 0.77], [0.0, 7.619, 0.77], [-1.539, 2.177, 0.77], [3.079, 3.265, 0.77], [-1.539, 6.531, 0.77], [-3.079, 3.265, 0.77], [1.539, 6.531, 0.77], [0.0, 3.265, 0.77], [3.079, 4.354, 2.309], [1.539, 1.088, 2.309], [0.0, 4.354, 2.309], [-1.539, 1.088, 2.309], [-6.157, 4.354, 2.309], [-1.539, 5.442, 2.309], [-3.079, 4.354, 2.309], [1.539, 5.442, 2.309], [-1.539, 2.177, 3.848], [3.079, 3.265, 3.848], [1.539, 6.531, 3.848], [0.0, 3.265, 3.848], [1.539, 2.177, 3.848], [0.0, 7.619, 3.848], [-1.539, 6.531, 3.848], [-3.079, 3.265, 3.848], [0.004, 4.352, 5.398], [-1.539, 1.083, 5.374], [-3.077, 4.366, 5.374], [1.539, 5.437, 5.373], [3.079, 4.349, 5.399], [-4.619, 5.445, 5.396], [-0.004, -0.0, 5.398], [-1.536, 5.445, 5.397], [1.53, 6.54, 6.897], [-1.53, 2.187, 6.898], [-3.079, 3.242, 6.884], [1.548, 2.172, 6.958], [-1.549, 6.526, 6.959], [-0.013, 7.608, 6.958], [0.012, 3.255, 6.959], [3.078, 3.254, 6.968], [1.537, 5.446, 8.36], [-1.537, 1.092, 8.362], [-3.079, 4.326, 8.386], [-4.596, 5.379, 8.431], [-1.562, 5.38, 8.434], [3.079, 4.411, 8.464], [-0.018, 0.035, 8.488], [0.018, 4.389, 8.49], [1.633, 6.401, 10.364], [-1.621, 2.038, 10.376], [1.562, 1.677, 10.583], [-1.556, 6.03, 10.59], [3.076, 3.937, 10.835], [0.146, 3.932, 10.926], [-0.139, 8.285, 10.929], [3.089, 6.132, 13.518], [-3.066, 6.137, 13.378], [-4.673, 3.933, 13.247], [-1.463, 3.936, 13.252], [1.483, 3.986, 13.368], [4.689, 3.983, 13.365], [1.596, 6.144, 15.806], [1.604, 1.772, 15.712], [0.022, 3.959, 15.839], [0.015, 8.312, 15.79], [-1.574, 6.114, 15.725], [-1.565, 1.802, 15.791], [4.672, 3.965, 18.163], [-1.477, 3.948, 18.249], [-3.06, 6.134, 18.126], [3.091, 6.133, 18.179], [1.502, 3.935, 18.241], [-4.648, 3.978, 18.182]]}, "structure_relaxed_in_r2scan": {"lattice_angstrom": [[6.157, 4.354, 0.0], [-6.157, 4.354, 0.0], [-1.535, 0.016, 34.237]], "species": ["Sn", "Sn", "Sn", "Sn", "Pt", "Pt", "Pt", "Pt", "Pt", "Sn", "Sn", "Sn", "Sn", "Si", "Si", "Si", "C", "C", "Si", "C", "C", "C", "C", "C", "Si", "Si", "C", "Si", "Si", "Si", "C", "Si", "C", "Si", "C", "Si", "C", "Si", "C", "Si", "C", "Si", "C", "Si", "C", "Si", "C", "Si", "C", "Si", "C", "Si", "C", "Si", "C", "Si", "C", "Si", "C", "Si", "C", "Si", "C", "Si", "C", "Si", "C", "Si", "C", "Si", "C", "Si", "C", "Si", "C", "Si", "C", "Si", "C", "Si", "C", "Si", "C", "Si", "C", "Si", "C", "Si", "C", "Si", "C", "Si", "C", "Si", "Si", "C", "Si", "Si", "C", "C", "C", "C", "C", "Si", "C", "C", "Si", "Si", "Si", "Sn", "Sn", "Sn", "Sn", "Pt", "Pt", "Pt", "Pt", "Pt", "Sn", "Sn", "Sn", "Sn", "Sn", "Sn", "Pt", "Pt", "Sn", "Sn", "Sn", "Sn", "Pt", "Pt", "Sn", "Sn"], "cartesian_positions_angstrom": [[3.172, 6.115, -13.422], [-0.086, 6.121, -13.428], [-3.012, 6.107, -13.308], [-0.064, 1.748, -13.313], [1.541, 3.939, -13.574], [-4.615, 3.927, -13.574], [-1.626, 1.781, -10.932], [-1.45, 6.132, -10.93], [1.54, 6.176, -10.872], [3.07, 3.914, -10.562], [0.012, 3.912, -10.565], [-3.16, 4.198, -10.368], [0.079, 8.551, -10.368], [-1.521, 6.569, -8.501], [-1.554, 2.214, -8.504], [1.54, 6.604, -8.467], [3.06, 3.213, -8.431], [0.023, 3.212, -8.433], [1.542, 2.194, -8.325], [-3.074, 3.27, -8.361], [-0.003, 7.625, -8.36], [1.54, 5.437, -6.97], [4.61, 5.436, -6.961], [-1.528, 5.434, -6.962], [3.072, 4.355, -6.948], [0.01, 4.354, -6.949], [-4.616, 5.413, -6.876], [-3.063, 4.358, -6.89], [-0.013, 0.006, -6.889], [1.54, 6.532, -5.4], [-0.001, 3.27, -5.392], [-1.535, 6.531, -5.4], [-3.076, 3.261, -5.368], [-1.542, 2.178, -5.4], [3.081, 3.27, -5.392], [1.54, 2.192, -5.368], [-0.002, 7.615, -5.368], [-3.079, 4.354, -3.848], [1.539, 5.442, -3.848], [0.0, 0.0, -3.848], [-1.539, 5.442, -3.848], [0.0, 4.354, -3.848], [-1.539, 1.088, -3.848], [3.079, 4.354, -3.848], [1.539, 1.088, -3.848], [-1.539, 6.531, -2.309], [-3.079, 3.265, -2.309], [1.539, 2.177, -2.309], [0.0, 7.619, -2.309], [1.539, 6.531, -2.309], [0.0, 3.265, -2.309], [-1.539, 2.177, -2.309], [3.079, 3.265, -2.309], [-6.157, 4.354, -0.77], [-1.539, 5.442, -0.77], [3.079, 4.354, -0.77], [1.539, 1.088, -0.77], [-3.079, 4.354, -0.77], [1.539, 5.442, -0.77], [0.0, 4.354, -0.77], [-1.539, 1.088, -0.77], [1.539, 2.177, 0.77], [0.0, 7.619, 0.77], [-1.539, 2.177, 0.77], [3.079, 3.265, 0.77], [-1.539, 6.531, 0.77], [-3.079, 3.265, 0.77], [1.539, 6.531, 0.77], [0.0, 3.265, 0.77], [3.079, 4.354, 2.309], [1.539, 1.088, 2.309], [0.0, 4.354, 2.309], [-1.539, 1.088, 2.309], [-6.157, 4.354, 2.309], [-1.539, 5.442, 2.309], [-3.079, 4.354, 2.309], [1.539, 5.442, 2.309], [-1.539, 2.177, 3.848], [3.079, 3.265, 3.848], [1.539, 6.531, 3.848], [0.0, 3.265, 3.848], [1.539, 2.177, 3.848], [0.0, 7.619, 3.848], [-1.539, 6.531, 3.848], [-3.079, 3.265, 3.848], [0.004, 4.355, 5.398], [-1.537, 1.085, 5.366], [-3.078, 4.369, 5.368], [1.538, 5.439, 5.366], [3.079, 4.356, 5.398], [-4.619, 5.447, 5.39], [-0.003, 0.002, 5.398], [-1.537, 5.447, 5.39], [1.526, 6.538, 6.886], [-1.524, 2.183, 6.887], [-3.077, 3.237, 6.874], [1.549, 2.178, 6.946], [-1.546, 6.533, 6.944], [-0.009, 7.613, 6.958], [0.011, 3.258, 6.959], [3.08, 3.261, 6.967], [1.536, 5.449, 8.354], [-1.535, 1.095, 8.356], [-3.077, 4.371, 8.323], [-4.594, 5.39, 8.428], [-1.559, 5.391, 8.426], [3.079, 4.429, 8.462], [-0.015, 0.039, 8.498], [0.018, 4.395, 8.496], [1.618, 6.379, 10.36], [-1.622, 2.026, 10.361], [1.548, 1.736, 10.559], [-1.545, 6.092, 10.555], [3.079, 3.996, 10.863], [0.091, 3.958, 10.92], [-0.089, 8.314, 10.922], [3.082, 6.116, 13.545], [-3.076, 6.13, 13.534], [-4.68, 3.936, 13.289], [-1.473, 3.941, 13.286], [1.454, 3.957, 13.406], [4.712, 3.953, 13.4], [1.6, 6.108, 15.87], [1.595, 1.75, 15.838], [0.005, 3.923, 15.927], [0.016, 8.276, 15.913], [-1.577, 6.101, 15.85], [-1.577, 1.757, 15.845], [4.68, 3.932, 18.339], [-1.483, 3.931, 18.365], [-3.075, 6.103, 18.284], [3.098, 6.102, 18.3], [1.504, 3.928, 18.352], [-4.655, 3.935, 18.362]]}}, {"contact_face": "(311)", "contact_strains_percent": [1.3, -5.0], "area_angstrom2": 67.0, "formula": "C60Pt13Si61Sn23", "electron_barrier_eV": 0.72, "hole_barrier_eV": 1.5, "interface_energy_J_per_m2": 2.11, "k_mesh": [4, 4, 1], "largest_force_eV_per_angstrom": 0.08, "relaxation_settled": true, "thickest_mixed_layer_angstrom": 0.0, "contact_atoms": 36, "contact_atoms_over_3.6_angstrom_from_the_semiconductors": 19, "structure_from_the_learned_potential": {"lattice_angstrom": [[-6.157, 4.354, 0.0], [-3.079, -8.707, 0.0], [-1.305, 3.28, 31.044]], "species": ["Sn", "Sn", "Pt", "Pt", "Sn", "Sn", "Pt", "Pt", "Sn", "Sn", "Sn", "Sn", "Pt", "C", "C", "Si", "Si", "Si", "Si", "C", "Si", "C", "C", "C", "Si", "C", "Si", "C", "Si", "C", "C", "Si", "Si", "Si", "C", "Si", "C", "Si", "C", "Si", "C", "Si", "C", "Si", "C", "Si", "C", "Si", "C", "Si", "C", "Si", "C", "Si", "C", "Si", "C", "Si", "C", "Si", "C", "Si", "C", "Si", "C", "Si", "C", "Si", "C", "Si", "C", "Si", "C", "Si", "C", "Si", "C", "Si", "C", "Si", "C", "Si", "C", "Si", "C", "Si", "C", "Si", "C", "Si", "C", "Si", "C", "Si", "C", "Si", "C", "Si", "C", "Si", "C", "Si", "C", "Si", "C", "Si", "C", "Si", "C", "Si", "C", "Si", "C", "Si", "C", "Si", "C", "Si", "C", "C", "Si", "C", "Si", "Si", "C", "C", "Si", "C", "Si", "Si", "Si", "C", "C", "Si", "Sn", "Sn", "Pt", "Pt", "Sn", "Sn", "Sn", "Pt", "Pt", "Sn", "Sn", "Sn", "Sn", "Pt", "Pt", "Sn", "Sn", "Sn", "Sn", "Pt", "Pt", "Sn", "Sn"], "cartesian_positions_angstrom": [[-4.376, -6.233, -13.472], [-3.094, -2.188, -13.205], [-6.914, -5.542, -13.054], [-5.76, -1.22, -12.883], [-6.388, 3.688, -12.478], [-8.134, -2.089, -11.903], [-1.552, -2.328, -10.886], [-4.79, -2.599, -10.79], [-6.442, -4.624, -10.534], [-5.744, 0.221, -10.405], [-3.052, -4.386, -10.315], [-2.654, 0.155, -10.262], [-8.946, -3.842, -9.956], [-6.144, -5.576, -8.521], [-6.218, -1.103, -8.516], [-4.634, -2.095, -8.492], [-1.519, -2.046, -8.47], [-7.77, -2.202, -8.462], [-4.558, -6.6, -8.451], [-6.109, 3.321, -8.417], [-4.657, 2.173, -8.414], [-3.099, -5.444, -8.402], [-3.08, -1.053, -8.384], [-4.63, -3.263, -6.985], [-6.147, -4.382, -6.991], [-1.536, -3.248, -6.977], [-6.187, -0.014, -6.966], [-4.639, 1.061, -6.915], [-3.083, -4.321, -6.937], [-7.672, -3.277, -6.917], [-4.604, -7.634, -6.89], [-3.078, 0.01, -6.89], [-9.213, -4.353, -6.887], [-4.628, -2.18, -5.404], [-6.156, -5.442, -5.411], [-4.622, 2.176, -5.384], [-6.162, -1.083, -5.399], [-1.538, -2.179, -5.395], [-3.071, -5.427, -5.394], [-4.61, -6.518, -5.382], [-3.083, -1.099, -5.373], [-7.687, -2.174, -5.387], [-6.156, 3.258, -5.367], [-3.079, 0.0, -3.848], [-4.618, -3.265, -3.848], [-6.157, -4.354, -3.848], [-4.618, 1.088, -3.848], [0.0, 0.0, -3.848], [-1.539, -3.265, -3.848], [-3.079, -4.354, -3.848], [-1.539, 1.088, -3.848], [-6.157, 0.0, -3.848], [-7.696, -3.265, -3.848], [-4.618, -6.531, -2.309], [-3.079, -1.088, -2.309], [-4.618, -2.177, -2.309], [-6.157, -5.442, -2.309], [-7.696, -2.177, -2.309], [-6.157, 3.265, -2.309], [-1.539, -2.177, -2.309], [-3.079, -5.442, -2.309], [-4.618, 2.177, -2.309], [-6.157, -1.088, -2.309], [-3.079, -4.354, -0.77], [-1.539, 1.088, -0.77], [-3.079, 0.0, -0.77], [-4.618, -3.265, -0.77], [-6.157, 0.0, -0.77], [-7.696, -3.265, -0.77], [0.0, 0.0, -0.77], [-1.539, -3.265, -0.77], [-6.157, -4.354, -0.77], [-4.618, 1.088, -0.77], [-1.539, -2.177, 0.77], [-3.079, -5.442, 0.77], [-4.618, -6.531, 0.77], [-3.079, -1.088, 0.77], [-4.618, 2.177, 0.77], [-6.157, -1.088, 0.77], [-7.696, -2.177, 0.77], [-6.157, 3.265, 0.77], [-4.618, -2.177, 0.77], [-6.157, -5.442, 0.77], [0.0, 0.0, 2.309], [-1.539, -3.265, 2.309], [-3.079, -4.354, 2.309], [-1.539, 1.088, 2.309], [-6.157, -4.354, 2.309], [-4.618, 1.088, 2.309], [-6.157, 0.0, 2.309], [-7.696, -3.265, 2.309], [-3.079, 0.0, 2.309], [-4.618, -3.265, 2.309], [-7.696, -2.177, 3.848], [-6.157, 3.265, 3.848], [-1.539, -2.177, 3.848], [-3.079, -5.442, 3.848], [-4.618, -2.177, 3.848], [-6.157, -5.442, 3.848], [-4.618, 2.177, 3.848], [-6.157, -1.088, 3.848], [-4.618, -6.531, 3.848], [-3.079, -1.088, 3.848], [-6.164, 0.012, 5.378], [-7.699, -3.282, 5.383], [-0.006, -0.01, 5.39], [-1.543, -3.25, 5.403], [-3.074, 0.005, 5.395], [-4.616, -3.262, 5.385], [-6.154, -4.363, 5.39], [-4.618, 1.085, 5.384], [-3.074, -4.346, 5.388], [-1.535, 1.088, 5.399], [-7.699, -2.176, 6.899], [-6.175, -1.096, 6.9], [-4.615, -2.16, 6.918], [-3.07, -5.439, 6.917], [-4.629, 2.14, 6.941], [-6.157, -5.489, 6.94], [-6.157, 3.248, 6.942], [-4.589, -6.533, 6.957], [-3.072, -1.051, 6.965], [-1.56, -2.183, 6.983], [-6.136, -4.327, 8.392], [-4.64, -3.272, 8.414], [-7.639, -3.276, 8.437], [-9.206, -4.315, 8.442], [-4.672, 1.019, 8.468], [-6.249, -0.057, 8.452], [-3.138, -4.378, 8.488], [-2.995, 0.06, 8.532], [-4.518, -7.546, 8.54], [-1.613, -3.277, 8.541], [-7.507, -2.145, 9.951], [-5.476, 2.344, 10.062], [-4.706, -1.747, 10.063], [-1.987, -1.735, 10.188], [-3.673, -6.081, 10.226], [-6.112, -5.219, 10.903], [-2.041, 0.557, 11.687], [-3.347, -3.791, 11.71], [-6.166, -2.836, 12.015], [-4.426, 1.623, 12.416], [-2.539, -6.604, 12.751], [-0.906, -2.113, 12.856], [-7.369, -4.836, 13.918], [-5.795, -0.523, 13.417], [-2.253, -4.167, 14.183], [-0.724, 0.179, 14.331], [-3.247, 1.052, 14.79], [-4.823, -3.329, 14.605], [-2.126, -1.743, 15.825], [-3.515, -6.177, 15.69], [-6.078, -5.382, 16.325], [-4.686, -0.933, 15.931], [-7.145, -0.185, 16.633], [-8.677, -4.705, 16.987]]}, "structure_relaxed_in_r2scan": {"lattice_angstrom": [[-6.157, 4.354, 0.0], [-3.079, -8.707, 0.0], [-1.378, 3.282, 31.095]], "species": ["Sn", "Sn", "Pt", "Pt", "Sn", "Sn", "Pt", "Pt", "Sn", "Sn", "Sn", "Sn", "Pt", "C", "C", "Si", "Si", "Si", "Si", "C", "Si", "C", "C", "C", "Si", "C", "Si", "C", "Si", "C", "C", "Si", "Si", "Si", "C", "Si", "C", "Si", "C", "Si", "C", "Si", "C", "Si", "C", "Si", "C", "Si", "C", "Si", "C", "Si", "C", "Si", "C", "Si", "C", "Si", "C", "Si", "C", "Si", "C", "Si", "C", "Si", "C", "Si", "C", "Si", "C", "Si", "C", "Si", "C", "Si", "C", "Si", "C", "Si", "C", "Si", "C", "Si", "C", "Si", "C", "Si", "C", "Si", "C", "Si", "C", "Si", "C", "Si", "C", "Si", "C", "Si", "C", "Si", "C", "Si", "C", "Si", "C", "Si", "C", "Si", "C", "Si", "C", "Si", "C", "Si", "C", "Si", "C", "C", "Si", "C", "Si", "Si", "C", "C", "Si", "C", "Si", "Si", "Si", "C", "C", "Si", "Sn", "Sn", "Pt", "Pt", "Sn", "Sn", "Sn", "Pt", "Pt", "Sn", "Sn", "Sn", "Sn", "Pt", "Pt", "Sn", "Sn", "Sn", "Sn", "Pt", "Pt", "Sn", "Sn"], "cartesian_positions_angstrom": [[-4.355, -6.216, -13.542], [-3.03, -2.158, -13.257], [-6.895, -5.524, -13.044], [-5.72, -1.204, -12.88], [-6.385, 3.708, -12.473], [-8.131, -2.069, -11.926], [-1.542, -2.349, -10.896], [-4.773, -2.586, -10.79], [-6.436, -4.613, -10.523], [-5.731, 0.236, -10.365], [-3.047, -4.39, -10.289], [-2.632, 0.144, -10.237], [-8.921, -3.816, -9.971], [-6.149, -5.574, -8.522], [-6.215, -1.115, -8.506], [-4.619, -2.098, -8.492], [-1.525, -2.053, -8.478], [-7.77, -2.2, -8.457], [-4.58, -6.597, -8.448], [-6.122, 3.312, -8.417], [-4.67, 2.179, -8.411], [-3.107, -5.454, -8.398], [-3.078, -1.048, -8.375], [-4.63, -3.264, -6.982], [-6.153, -4.381, -6.984], [-1.538, -3.252, -6.979], [-6.189, -0.019, -6.957], [-4.641, 1.062, -6.912], [-3.086, -4.327, -6.928], [-7.679, -3.277, -6.917], [-4.609, -7.634, -6.887], [-3.081, 0.012, -6.878], [-9.219, -4.351, -6.896], [-4.629, -2.179, -5.403], [-6.159, -5.444, -5.408], [-4.627, 2.177, -5.383], [-6.162, -1.086, -5.393], [-1.538, -2.176, -5.398], [-3.073, -5.43, -5.388], [-4.613, -6.519, -5.381], [-3.084, -1.1, -5.368], [-7.688, -2.173, -5.386], [-6.158, 3.261, -5.369], [-3.079, 0.0, -3.848], [-4.618, -3.265, -3.848], [-6.157, -4.354, -3.848], [-4.618, 1.088, -3.848], [0.0, 0.0, -3.848], [-1.539, -3.265, -3.848], [-3.079, -4.354, -3.848], [-1.539, 1.088, -3.848], [-6.157, 0.0, -3.848], [-7.696, -3.265, -3.848], [-4.618, -6.531, -2.309], [-3.079, -1.088, -2.309], [-4.618, -2.177, -2.309], [-6.157, -5.442, -2.309], [-7.696, -2.177, -2.309], [-6.157, 3.265, -2.309], [-1.539, -2.177, -2.309], [-3.079, -5.442, -2.309], [-4.618, 2.177, -2.309], [-6.157, -1.088, -2.309], [-3.079, -4.354, -0.77], [-1.539, 1.088, -0.77], [-3.079, 0.0, -0.77], [-4.618, -3.265, -0.77], [-6.157, 0.0, -0.77], [-7.696, -3.265, -0.77], [0.0, 0.0, -0.77], [-1.539, -3.265, -0.77], [-6.157, -4.354, -0.77], [-4.618, 1.088, -0.77], [-1.539, -2.177, 0.77], [-3.079, -5.442, 0.77], [-4.618, -6.531, 0.77], [-3.079, -1.088, 0.77], [-4.618, 2.177, 0.77], [-6.157, -1.088, 0.77], [-7.696, -2.177, 0.77], [-6.157, 3.265, 0.77], [-4.618, -2.177, 0.77], [-6.157, -5.442, 0.77], [0.0, 0.0, 2.309], [-1.539, -3.265, 2.309], [-3.079, -4.354, 2.309], [-1.539, 1.088, 2.309], [-6.157, -4.354, 2.309], [-4.618, 1.088, 2.309], [-6.157, 0.0, 2.309], [-7.696, -3.265, 2.309], [-3.079, 0.0, 2.309], [-4.618, -3.265, 2.309], [-7.696, -2.177, 3.848], [-6.157, 3.265, 3.848], [-1.539, -2.177, 3.848], [-3.079, -5.442, 3.848], [-4.618, -2.177, 3.848], [-6.157, -5.442, 3.848], [-4.618, 2.177, 3.848], [-6.157, -1.088, 3.848], [-4.618, -6.531, 3.848], [-3.079, -1.088, 3.848], [-6.16, 0.013, 5.375], [-7.698, -3.28, 5.383], [-0.004, -0.01, 5.387], [-1.54, -3.25, 5.4], [-3.072, 0.005, 5.396], [-4.614, -3.261, 5.383], [-6.152, -4.361, 5.388], [-4.615, 1.084, 5.381], [-3.073, -4.344, 5.387], [-1.533, 1.089, 5.396], [-7.696, -2.163, 6.893], [-6.169, -1.095, 6.888], [-4.612, -2.164, 6.916], [-3.068, -5.431, 6.918], [-4.618, 2.143, 6.934], [-6.149, -5.49, 6.925], [-6.147, 3.252, 6.934], [-4.582, -6.534, 6.956], [-3.071, -1.058, 6.962], [-1.551, -2.179, 6.979], [-6.14, -4.338, 8.381], [-4.639, -3.279, 8.412], [-7.625, -3.255, 8.423], [-9.178, -4.298, 8.429], [-4.653, 1.027, 8.477], [-6.22, -0.031, 8.425], [-3.129, -4.377, 8.502], [-2.98, 0.045, 8.539], [-4.511, -7.56, 8.529], [-1.592, -3.279, 8.53], [-7.522, -2.19, 9.969], [-5.539, 2.37, 10.038], [-4.757, -1.792, 10.065], [-2.048, -1.75, 10.231], [-3.646, -6.064, 10.265], [-6.115, -5.229, 10.849], [-2.026, 0.578, 11.669], [-3.348, -3.789, 11.751], [-6.195, -2.873, 12.066], [-4.448, 1.643, 12.38], [-2.576, -6.61, 12.798], [-0.937, -2.12, 12.885], [-7.371, -4.814, 13.884], [-5.796, -0.52, 13.423], [-2.243, -4.182, 14.259], [-0.732, 0.169, 14.396], [-3.29, 1.051, 14.772], [-4.828, -3.322, 14.622], [-2.117, -1.724, 15.852], [-3.516, -6.176, 15.731], [-6.095, -5.369, 16.295], [-4.721, -0.923, 15.924], [-7.167, -0.175, 16.728], [-8.7, -4.686, 17.043]]}}], "notes_on_the_results": {"notes": ["the search could add or remove atoms at the chemical potentials given, as if from a reservoir, and the interface energy includes what that gained; had the two crystals been their only source, with pure elements left over, the same cells would give 2.20 J/m², or less if those elements reacted in turn"]}, "run_times": ["structure search with the learned potential PET-MAD, 2 runs (134 to 157 atoms): 966 to 1,057 s each on 16 vCPUs (AMD EPYC).", "r²SCAN relaxation in our DFT code, 2 runs (134 to 157 atoms): 108 to 111 s each on 16 vCPUs (AMD EPYC, Intel Xeon).", "r²SCAN single point in our DFT code (134 atoms): 227 s on 16 vCPUs (AMD EPYC).", "r²SCAN single point in our DFT code (157 atoms): 153 s on 16 vCPUs (Intel Xeon)."]}